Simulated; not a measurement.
{"formula": "YNi5Al", "space_group": "Pnma", "property": "electric field gradients and quadrupole couplings", "method": {"name": "r²SCAN", "program": "our DFT code", "known_error": "In our tests on 74 crystals, none a known magnet or with a U, 83 quadrupole couplings lay typically 10% from the measured ones, but small ones can be far off, and in four salts with nearly degenerate d orbitals Fe's Mössbauer splittings were mostly 1.6 to 3 times too large."}, "notes": ["The gradients are for atoms at rest. Vzz is the tensor's principal value of largest size. A coupling is the size of eQVzz/h, for the isotope's tabulated quadrupole moment Q (Stone, IAEA, INDC(NDS)-0833, 2021). A site's number counts its element's sites in the structure's order.", "The gradient at Ni1, Ni2, Ni3 and Ni4 is less sure than the known error says. In our repeats of gradients over 0.3 × 10²¹ V/m² that passed our other checks, our DFT code's and VASP's sizes differed by over a quarter at 17 of 48 sites of Ni and 12 of 44 of Ir, against 4% of all others.", "The gradients are those of the magnetic state, whose order, uneven filling of the orbitals or slight distortion can give a site a gradient or an asymmetry that the structure's symmetry forbids. Where it makes a site's atoms differ, the largest is given. An NQR line leaves out the hyperfine field of that order, which would split it."], "caution": "Some of these results are doubtful; see the notes after them.", "values": {"sites": {"Y": {"Vzz_1e21_V_per_m2": 2.68, "asymmetry": 0.32}, "Ni1": {"Vzz_1e21_V_per_m2": -1.69, "asymmetry": 0.66, "isotope": "61Ni", "quadrupole_coupling_size_MHz": 6.63, "highest_NQR_line_MHz": 3.55}, "Ni2": {"Vzz_1e21_V_per_m2": -2.1, "asymmetry": 0.32, "isotope": "61Ni", "quadrupole_coupling_size_MHz": 8.22, "highest_NQR_line_MHz": 4.18}, "Ni3": {"Vzz_1e21_V_per_m2": -1.02, "asymmetry": 0.76, "isotope": "61Ni", "quadrupole_coupling_size_MHz": 3.98, "highest_NQR_line_MHz": 2.17}, "Ni4": {"Vzz_1e21_V_per_m2": 2.23, "asymmetry": 0.95, "isotope": "61Ni", "quadrupole_coupling_size_MHz": 8.72, "highest_NQR_line_MHz": 4.97}, "Al": {"Vzz_1e21_V_per_m2": 0.98, "asymmetry": 0.39, "Vzz_axis": "along b", "isotope": "27Al", "quadrupole_coupling_size_MHz": 3.47, "highest_NQR_line_MHz": 1.01}}}, "structure": {"cell": {"a": 7.828, "b": 4.742, "c": 9.919}, "sites": [["Y", "4c", 0.2471, 0.25, 0.0589], ["Ni", "4c", 0.0942, 0.25, 0.5162], ["Ni", "4c", 0.1868, 0.25, 0.7493], ["Ni", "4c", 0.4512, 0.25, 0.5945], ["Ni", "8d", 0.0661, 0.0046, 0.3057], ["Al", "4c", 0.3583, 0.25, 0.3588]], "relaxed_in": "r²SCAN", "starting_structure": "a calculated one from the Alexandria database"}, "ground_state": {"method": "r²SCAN", "program": "our DFT code", "energy_above_hull_meV_per_atom": 39, "magnetic_order": "antiferromagnetic", "kind_of_order_is_decided_in_this_method": false}, "notes_on_the_results": {"notes": ["By Löwdin's projections, Al's p orbital along the axis of Vzz holds 0.84 electrons, and the two across it 0.88 each on average. These counts move charge from anions to cations, so they compare only between sites with like neighbours, and to about 0.03 electron. In our tests an imbalance of under 0.2 electron followed the gradient poorly.", "At Y, Ni1, Ni2, Ni3 and Ni4, a coarser mesh of k-points may change the gradient by up to a quarter, or by 0.04 × 10²¹ V/m² where it is small.", "Where the asymmetry is near 1, Vzz's sign and axis say little.", "The remaining notes are on the crystal's structure and ground state.", "The magnetic order is undecided, since the lowest states are too close to rank with confidence. DFT often gives a metal weak moments that the real one lacks, so this one's may not be real."]}, "run_times": {"this_property": ["Our DFT code, r²SCAN single point with electric field gradients, 2 runs (28 atoms, spin-polarised): 5.5 min (144 k-points) and 7.0 min (280 k-points) on 16 vCPUs (Intel Xeon).", "Our DFT code, r²SCAN single point (28 atoms, 240 k-points, spin-polarised): 7.5 min on 16 vCPUs (Intel Xeon).", "Together these used 5.3 vCPU-hours."]}}